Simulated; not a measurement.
{"formula": "Ni2Mn3O8", "space_group": "Pmn2_1", "property": "a calculation that gave no result", "of": {"calculation": "magnetocrystalline anisotropy", "settings": {"functional": "r2SCAN", "self-consistent": false}}, "method": {"name": "magnetocrystalline anisotropy, for the crystal as relaxed in r²SCAN+U (U = 2.4 eV on Ni and 1.7 eV on Mn)", "program": "dft"}, "notes": ["The remaining notes are on the crystal's structure and ground state.", "In our tests on oxides, the gap in r²SCAN with a U missed measured ones by 0.5 eV on average, and was about as often too wide as too narrow.", "r²SCAN+U can choose the wrong magnetic order, or give one to a crystal that really has none."], "caution": "The crystal's structure or ground state is in some doubt; see the notes after the results.", "structure": {"cell": {"a": 5.698, "b": 4.888, "c": 9.315}, "sites": [["Ni", "2a", 0, 0.1868, 0], ["Ni", "2a", 0, 0.2104, 0.4096], ["Mn", "2a", 0, 0.7948, 0.7204], ["Mn", "4b", 0.2397, 0.6973, 0.2159], ["O", "2a", 0, 0.1227, 0.6129], ["O", "2a", 0, 0.4626, 0.8256], ["O", "2a", 0, 0.563, 0.3257], ["O", "2a", 0, 0.8381, 0.1065], ["O", "4b", 0.2263, -0.012, 0.8377], ["O", "4b", 0.235, 0.6244, 0.6099]], "relaxed_in": "r²SCAN+U (U = 2.4 eV on Ni and 1.7 eV on Mn)", "starting_structure": "a guess, made by putting other elements into another crystal's structure, and relaxing or resizing it with learned potentials"}, "ground_state": {"method": "r²SCAN+U", "program": "dft", "energy_above_hull_meV_per_atom": 35, "magnetic_order": "ferrimagnetic"}, "notes_on_the_results": {"notes": ["The anisotropy is not settled, since the spins' response to spin–orbit coupling comes out unstable. An unstable response may be the method's fault, or the calculated collinear order may be no minimum.", "The remaining notes are on the crystal's structure and ground state.", "Another structure of this formula, one from OQMD in space group C2/m, lies 6 meV per atom below the crystal."]}, "run_times": {"this_calculation": ["r²SCAN single point with force-theorem magnetic anisotropy, stopped by an error, 3 runs (26 atoms, 54 k-points, spin-polarised): 80 s to 2.9 min each on 16 vCPUs (AMD EPYC), summing to 5.7 min."]}}